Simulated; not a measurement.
{"formula": "GeN2", "space_group": "Pa-3", "property": "Bader charges", "method": {"name": "r²SCAN, with Bader's analysis of the density", "program": "our DFT code", "known_error": "In our tests on over 100 crystals, our DFT code's and VASP's mean charges of an element differed by 0.01 e in the median, and by about 0.3 e at most, in perchlorates, where our DFT code's match a calculation with all the electrons."}, "notes": ["A Bader charge is not an oxidation state: in a salt it's usually smaller, and in an alloy it also counts how the atoms share the space.", "Our own script averages the atoms' charges, and gives any maximum of the density on a bond between two like atoms of a non-metal or metalloid to those atoms.", "The remaining notes are on the crystal's structure and ground state.", "The gap in r²SCAN is typically 20 to 30% too narrow, by our tests."], "values": {"mean_charges_e": {"Ge": 2.14, "N": -1.07}, "mean_basin_volumes_Å3": {"Ge": 7.1, "N": 9.2}}, "structure": {"cell": {"a": 4.678}, "sites": [["Ge", "4a", 0, 0, 0], ["N", "8c", 0.4103, 0.4103, 0.4103]], "relaxed_in": "r²SCAN", "starting_structure": "a calculated one from the Open Quantum Materials Database"}, "ground_state": {"method": "r²SCAN", "program": "our DFT code", "energy_above_hull_meV_per_atom": 325, "magnetic_order": "none"}, "run_times": {"this_property": ["Our DFT code, r²SCAN single point with Bader charges (12 atoms, 432 k-points): 11 s on 4 vCPUs (Intel Xeon)."]}}